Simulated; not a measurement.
{"formula": "Ca2LaAl6", "space_group": "P6/mmm", "property": "Bader charges", "method": {"name": "r²SCAN, with Bader's analysis of the density", "program": "our DFT code", "known_error": "In our tests on over 100 crystals, our DFT code's and VASP's mean charges of an element differed by 0.01 e in the median, and by about 0.3 e at most, in perchlorates, where our DFT code's match a calculation with all the electrons."}, "notes": ["A Bader charge is not an oxidation state: in a salt it's usually smaller, and in an alloy it also counts how the atoms share the space.", "Our own script averages the atoms' charges, and gives any maximum of the density on a bond between two like atoms of a non-metal or metalloid to those atoms.", "Electrons between the atoms, as in an electride, count as an atom's unless the density has a maximum there."], "structure": {"cell": {"a": 7.989, "c": 3.825}, "sites": [["Ca", "2c", "1/3", "2/3", 0], ["La", "1a", 0, 0, 0], ["Al", "6k", 0.3346, 0, 0.5]], "relaxed_in": "r²SCAN", "starting_structure": "a calculated one from the Alexandria database"}, "values": {"mean_charges_e": {"Ca": 1.32, "La": 1.17, "Al": -0.64}, "mean_basin_volumes_Å3": {"Ca": 14.7, "La": 23.9, "Al": 26.4}}, "ground_state": {"method": "r²SCAN", "program": "our DFT code", "energy_above_hull_meV_per_atom": 78, "magnetic_order": "none"}, "run_times": {"this_property": ["Our DFT code, r²SCAN single point with Bader charges (9 atoms, 637 k-points): 22 s on 4 vCPUs (Intel Xeon)."]}}